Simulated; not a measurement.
{"formula": "NaAcCr2O8", "space_group": "I-4m2", "property": "relaxed structure and formation energy", "method": {"name": "r²SCAN", "program": "dft", "known_error": "On oxides and halides in our tests, it missed measured formation enthalpies by 0.07 eV per atom and volumes by 1% on average."}, "notes": ["A learned potential took the relaxation's first steps, and DFT finished it. No distortion of lower symmetry was looked for, except any that an order of spins or orbitals brings, so the crystal may be unstable against one.", "The values with spin–orbit coupling rest on a further run, with no atom moved. All the others leave it out.", "The hull is built from a list of measured and predicted phases of these elements, in the same method. Most of those were relaxed by a learned potential and then loosely by DFT, which in a few left the potential's cell as it was.", "In our tests the cohesive energies of 22 transition metals missed by 0.4 eV per atom on average, and a compound carries its elements' errors in proportion.", "A label such as Cr1 counts that element's sites, in the structure's order.", "Our list of phases has no other structure of this formula, so none was compared.", "Actinium has no stable isotope, so this crystal is radioactive.", "In a chromate or an alkali metal's vanadate, the gap in r²SCAN can be too wide, as four were by 15 to 23% in our tests."], "values": {"formation_energy_eV_per_atom": -2.414, "energy_above_hull_meV_per_atom": 0, "cohesive_energy_eV_per_atom": 5.27, "band_gap_eV": 2.74, "gap_is_direct": true, "least_direct_gap_eV": 2.74, "density_g_per_cm3": 4.34, "volume_Å3_per_atom": 15.38, "magnetic_order": "none", "formation_energy_with_spin_orbit_eV_per_atom": -2.413, "band_gap_with_spin_orbit_eV": 2.74, "least_direct_gap_with_spin_orbit_eV": 2.74, "dimensions_of_bonding": 3, "is_polar": false, "nearest_neighbours_Å": {"Cr–O": 1.64, "Ac–O": 2.52, "Na–O": 2.53}, "neighbours": {"Na": "8 O (4 at 2.53 and 4 at 2.65 Å) [distorted NaO₈ triangular dodecahedron]", "Cr1": "4 O at 1.64 Å [CrO₄ tetrahedron]", "Cr2": "4 O at 1.64 Å [CrO₄ tetrahedron, angles 104 to 112°]", "Ac": "8 O (4 at 2.52 and 4 at 2.62 Å) [distorted AcO₈ triangular dodecahedron]", "O1": "1 Cr at 1.64 Å, 1 Ac at 2.52 Å and 1 Na at 2.65 Å", "O2": "1 Cr at 1.64 Å, 1 Na at 2.53 Å and 1 Ac at 2.62 Å"}, "shortest_distances_of_other_pairs_Å": {"Na–Cr": 3.29, "Cr–Ac": 3.29}, "lowest_mixture_of_other_formulas": [{"formula": "Ac2Cr3O12", "space_group": "Fddd", "share_of_atoms": 0.708, "formation_energy_eV_per_atom": -2.511, "structure_is_by_analogy": true}, {"formula": "Na2CrO4", "space_group": "Cmcm", "share_of_atoms": 0.292, "formation_energy_eV_per_atom": -2.063, "structure_is_from": "the Materials Project"}], "energy_above_that_mixture_meV_per_atom": -33}, "structure": {"cell": {"a": 7.496, "c": 6.571}, "sites": [["Na", "2a", 0, 0, 0], ["Cr", "2b", 0, 0, 0.5], ["Cr", "2c", 0, 0.5, 0.25], ["Ac", "2d", 0, 0.5, 0.75], ["O", "8i", 0.175, 0, 0.3508], ["O", "8i", 0.3269, 0, 0.9035]], "relaxed_in": "r²SCAN", "before_relaxation": {"source": "a guess, made by putting other elements into another crystal's structure, and relaxing or resizing it with learned potentials", "space_group": "I-4m2", "cell": {"a": 7.509, "c": 6.549}, "sites": [["Na", "2a", 0, 0, 0], ["Cr", "2b", 0, 0, 0.5], ["Cr", "2c", 0, 0.5, 0.25], ["Ac", "2d", 0, 0.5, 0.75], ["O", "8i", 0.1752, 0, 0.3494], ["O", "8i", 0.326, 0, 0.9039]]}}, "notes_on_the_results": {"notes": ["Through its 8 O, Na shares edges with 2 Cr and 4 Ac, and corners with 4 Cr. Through its 4 O, Cr1 shares edges with 2 Na, and corners with 4 Ac. Through its 4 O, Cr2 shares edges with 2 Ac, and corners with 4 Na. Through its 8 O, Ac shares edges with 4 Na and 2 Cr, and corners with 4 Cr.", "The formation energy is relative to bcc Na, antiferromagnetic bcc Cr, fcc Ac and O₂ molecules.", "The relaxed crystal is itself among the listed phases, one built by analogy with a form of NaLaCr₂O₈.", "No moments survive from a start with parallel spins.", "The band gap is direct, at Γ."]}, "run_times": {"relaxation_and_ground_state": ["The learned potential PET-OMat, first guess at the structure, which DFT may not use (12 atoms): 9 s on 4 vCPUs (AMD EPYC).", "r²SCAN single point, 3 runs (12 atoms): from 8 s (32 k-points) to 31 s (6×6×6 k-mesh) on 4 vCPUs (Intel Xeon), summing to 67 s.", "r²SCAN relaxation (12 atoms, 45 k-points, 6 steps): 51 s on 4 vCPUs (Intel Xeon).", "r²SCAN single point with band energies, 2 runs (12 atoms, 45 k-points): 12 s (bands at 3 k-points) and 35 s (bands at 60 k-points) on 4 vCPUs (Intel Xeon).", "r²SCAN+SOC single point with band energies (12 atoms, 32 k-points, bands at 8 k-points): 73 s on 4 vCPUs (Intel Xeon).", "Together these used 16 vCPU-minutes."]}}